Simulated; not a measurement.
{"formula": "Co3Zn10", "space_group": "Fmm2", "property": "plasma frequency and Fermi velocity", "method": {"name": "r²SCAN", "program": "The DFT code and BoltzTraP2 26.3.1", "known_error": "In our tests on 28 metals, its plasma frequencies missed the measured ones by 13% in the median and were mostly too high, most of all in the magnets Fe and FeSn, at 1.7 and 2.6 times the measured."}, "notes": ["BoltzTraP2 interpolated the bands from 729 irreducible k-points. The sums over the Fermi surface are at 300 K, without spin–orbit coupling. The plasma frequency is Drude's, unscreened. All electrons are taken to have one mean free path λ, which isn't calculated. Correlations that make electrons heavier are left out.", "These are the figures of the magnetic order that is given, and can change much with that order.", "The remaining notes are on the crystal's structure and ground state.", "r²SCAN puts the magnetic metals Cr, Fe and Co too low in energy beside many of their compounds, so one that has been made can seem unstable, most of all where that element is among its competing phases.", "r²SCAN can give a metal moments that are too large, or that the real one lacks, and can choose the wrong order."], "values": {"plasma_frequency_eV": 3.92, "rms_fermi_velocity_1e5_m_per_s": 4.94, "resistivity_times_mean_free_path_1e-16_ohm_m2": 24.9, "lowest_plasma_frequency_eV": 3.89, "highest_plasma_frequency_eV": 3.96, "resistivity_times_mean_free_path_along_best_axis_1e-16_ohm_m2": 24.1, "resistivity_times_mean_free_path_along_worst_axis_1e-16_ohm_m2": 25.7, "spin_polarisation_of_current_percent": 88}, "structure": {"cell": {"a": 12.513, "b": 12.413, "c": 8.811}, "sites": [["Co", "8c", 0, 0.1657, 0], ["Co", "8d", 0.0944, 0, 0.0721], ["Co", "8d", 0.1688, 0, 0.3331], ["Zn", "4a", 0, 0, 0.5302], ["Zn", "4a", 0, 0, 0.8165], ["Zn", "8c", 0, 0.1045, 0.2758], ["Zn", "8c", 0, 0.1934, 0.7151], ["Zn", "8d", 0.2029, 0, 0.6112], ["Zn", "16e", 0.1291, 0.1777, 0.4734], ["Zn", "16e", 0.1757, 0.1211, 0.8694], ["Zn", "16e", 0.1788, 0.1762, 0.1689]], "relaxed_in": "r²SCAN", "starting_structure": "a guess, made by putting other elements into another crystal's structure, and relaxing or resizing it with learned potentials"}, "ground_state": {"method": "r²SCAN", "program": "dft", "energy_above_hull_meV_per_atom": 14, "magnetic_order": "ferromagnetic"}, "notes_on_the_results": {"notes": ["The plasma frequency is 3.96 eV along b, 3.90 along c and 3.89 along a, with a root mean square of 3.92.", "The resistivity times λ is 24.1 × 10⁻¹⁶ Ω m² along a, 24.9 along c and 25.7 along b, with a harmonic mean of 24.9.", "The mean plasma frequency is 3.79 eV for the majority spin and 0.97 eV for the minority spin, which add in squares. In these sums the two spins have 0.07 and 0.24 states per eV and atom, with root-mean-square velocities of 9.85 and 1.40 × 10⁵ m/s. With one relaxation time, the current's spin polarisation is 88%, in favour of the majority spin."]}, "run_times": {"this_property": ["r²SCAN single point with band energies, 8 runs (26 atoms, 256 k-points, spin-polarised): from 2.8 min (bands at 46 k-points) to 11 min (bands at 320 k-points) on 16 vCPUs, summing to 56 min.", "BoltzTraP2, band interpolation and Boltzmann transport, 4 runs (26 atoms): from 13 s (17 bands, 46 irreducible k-points) to 35 s (18 bands, 729 irreducible k-points) on 4 vCPUs, summing to 95 s.", "Together these used 15 vCPU-hours."]}}